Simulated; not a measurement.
{"formula": "Cs2Na2CeS4", "space_group": "C2/m", "property": "Bader charges", "method": {"name": "r²SCAN+rVV10, with Bader's analysis of the density", "program": "our DFT code", "known_error": "In our tests on over 100 crystals, our DFT code's and VASP's mean charges of an element differed by 0.01 e in the median, and by about 0.3 e at most, in perchlorates, where our DFT code's match a calculation with all the electrons."}, "notes": ["Sites are numbered by element in the order of the structure's list, and are given only where an element's atoms differ by 0.05 e or more.", "A Bader charge is not an oxidation state: in a salt it's usually smaller, and in an alloy it also counts how the atoms share the space.", "Our own script averages the atoms' charges, and gives any maximum of the density on a bond between two like atoms of a non-metal or metalloid to those atoms.", "The remaining notes are on the crystal's structure and ground state.", "r²SCAN leaves the 4f electron of trivalent Ce at the Fermi level, which can make an insulator a metal. A partly filled 4f shell has several states in r²SCAN, and a calculation can end in one that is up to 0.1 eV per atom above the lowest.", "The gap in r²SCAN+rVV10 is typically 20 to 30% too narrow, by our tests."], "caution": "The crystal's structure or ground state is in some doubt; see the notes after the results.", "values": {"mean_charges_e": {"Cs": 0.79, "Na": 0.81, "Ce": 1.97, "S": -1.29}, "charges_of_unlike_sites_e": {"S1": -1.35, "S2": -1.24}, "mean_basin_volumes_Å3": {"Cs": 38.6, "Na": 9.1, "Ce": 19.4, "S": 36.0}}, "structure": {"cell": {"a": 15.926, "b": 4.331, "c": 7.988, "beta": 109.97}, "sites": [["Cs", "4i", 0.1368, 0, 0.5588], ["Na", "4i", 0.3207, 0, 0.0261], ["Ce", "2a", 0, 0, 0], ["S", "4i", 0.1823, 0, 0.1637], ["S", "4i", 0.4929, 0, 0.2205]], "relaxed_in": "r²SCAN+rVV10", "starting_structure": "a calculated one from the Alexandria database"}, "ground_state": {"method": "r²SCAN+rVV10", "program": "our DFT code", "energy_above_hull_meV_per_atom": 35, "magnetic_order": "none"}, "notes_on_the_results": {"notes": ["The remaining notes are on the crystal's structure and ground state.", "Its Ce comes out tetravalent, with no moment, which is doubtful in a compound without N, O, F or Cl: in our tests Ce was trivalent in all 30 such compounds that had a gap and a measured structure, though most of their formulas ask for that. So the real crystal, if it exists, may have moments on Ce, and then a narrower gap or none, whatever the method's usual error."]}, "run_times": {"this_property": ["Our DFT code, r²SCAN+rVV10 single point with Bader charges (9 atoms, 160 k-points): 83 s on 4 vCPUs (Intel Xeon)."]}}